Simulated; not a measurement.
{"formula": "Mg3ZrRh2", "space_group": "Amm2", "property": "relaxed structure and formation energy", "method": {"name": "r²SCAN", "program": "dft", "known_error": "On alloys and other crystals with few anions or none in our tests, it missed measured formation enthalpies by 0.05 eV per atom and volumes by 1.5% on average. Its competing phases and elements may have used any of our builds. Put on one zero, their energies agreed within 0.13 meV per atom in nine of ten, but about one magnetic run in fifty ended in another state."}, "notes": ["A learned potential took the relaxation's first steps, and DFT finished it. No distortion of lower symmetry was looked for, except any that an order of spins or orbitals brings, so the crystal may be unstable against one.", "The hull is built from a list of measured and predicted phases of these elements, in the same method. Most of those were relaxed by a learned potential and then loosely by DFT, which in a few left the potential's cell as it was.", "In our tests the cohesive energies of 22 transition metals missed by 0.4 eV per atom on average, and a compound carries its elements' errors in proportion.", "The states at the Fermi level are averaged over about 0.1 eV.", "A label such as Mg1 counts that element's sites, in the structure's order.", "The formation energy is relative to hcp Mg, ω-Zr (lower in r²SCAN than its usual form) and fcc Rh.", "Our list of phases has no other structure of this formula, so none was compared."], "values": {"formation_energy_eV_per_atom": -0.466, "energy_above_hull_meV_per_atom": 100, "cohesive_energy_eV_per_atom": 4.08, "band_gap_eV": 0.0, "states_at_fermi_level_per_eV_per_atom": 0.36, "unenhanced_sommerfeld_coefficient_mJ_per_K2_per_mol_of_atoms": 0.86, "density_g_per_cm3": 5.7, "volume_Å3_per_atom": 17.97, "magnetic_order": "none", "dimensions_of_bonding": 3, "is_polar": true, "nearest_neighbours_Å": {"Zr–Rh": 2.66, "Mg–Rh": 2.69}, "neighbours": {"Mg1": "4 Rh (2 at 2.69 and 2 at 2.71 Å), 7 Mg (1 at 3.08, 4 at 3.15 and 2 at 3.25 Å) and 2 Zr at 3.29 Å", "Mg2": "4 Rh (2 at 2.71 and 2 at 2.73 Å), 5 Mg (1 at 3.08, 2 at 3.16 and 2 at 3.25 Å) and 4 Zr at 3.15 Å", "Mg3": "4 Rh (2 at 2.75 and 2 at 2.76 Å), 3 Zr (1 at 3.10 and 2 at 3.23 Å) and 6 Mg (4 at 3.15 and 2 at 3.16 Å)", "Zr": "4 Rh (2 at 2.66 and 2 at 2.68 Å) and 9 Mg at 3.10 to 3.29 Å", "Rh1": "2 Zr at 2.66 Å, 6 Mg (2 at 2.71, 2 at 2.73 and 2 at 2.75 Å) and 4 Rh at 3.15 Å [distorted cuboctahedron]", "Rh2": "2 Zr at 2.68 Å, 6 Mg (2 at 2.69, 2 at 2.71 and 2 at 2.76 Å) and 4 Rh at 3.15 Å [distorted cuboctahedron]"}, "lowest_mixture_of_other_formulas": [{"formula": "MgZrRh2", "space_group": "Fm-3m", "share_of_atoms": 0.455, "formation_energy_eV_per_atom": -0.85, "structure_is_from": "the Materials Project"}, {"formula": "Mg44Rh7", "space_group": "F-43m", "share_of_atoms": 0.386, "formation_energy_eV_per_atom": -0.228, "structure_is_from": "the Materials Project"}, {"formula": "MgZrRh", "space_group": "Pnma", "share_of_atoms": 0.159, "formation_energy_eV_per_atom": -0.582, "structure_is_by_analogy": true}], "energy_above_that_mixture_meV_per_atom": 100}, "structure": {"cell": {"a": 4.434, "b": 4.473, "c": 10.87}, "sites": [["Mg", "2a", 0, 0, 0], ["Mg", "2a", 0, 0, 0.2835], ["Mg", "2b", 0.5, 0, 0.4906], ["Zr", "2b", 0.5, 0, 0.776], ["Rh", "2a", 0, 0, 0.64], ["Rh", "2b", 0.5, 0, 0.1398]], "relaxed_in": "r²SCAN", "before_relaxation": {"source": "a calculated one from the Open Quantum Materials Database", "space_group": "Amm2", "cell": {"a": 4.471, "b": 4.503, "c": 10.763}, "sites": [["Mg", "2a", 0, 0, 0], ["Mg", "2a", 0, 0, 0.2869], ["Mg", "2b", 0.5, 0, 0.4906], ["Zr", "2b", 0.5, 0, 0.7805], ["Rh", "2a", 0, 0, 0.6412], ["Rh", "2b", 0.5, 0, 0.1409]]}}, "notes_on_the_results": {"notes": ["No lower state came from starting with parallel or opposed spins."]}, "run_times": {"relaxation_and_ground_state": ["The learned potential PET-MAD, first guess at the structure, which DFT may not use (6 atoms): 13 s on 4 vCPUs (Intel Xeon).", "r²SCAN single point, 9 runs: from 10 s (6 atoms, 288 k-points, light settings) to 29 s (12 atoms, 144 k-points, spin-polarised, light settings) on 4 vCPUs (AMD EPYC), summing to 2.6 min.", "r²SCAN single point, 2 runs (12 atoms, 144 k-points, spin-polarised, light settings): 12 to 20 s each on 16 vCPUs (AMD EPYC).", "r²SCAN relaxation (6 atoms, 420 k-points, 6 steps): 29 s on 4 vCPUs (AMD EPYC).", "r²SCAN single point with band energies (6 atoms, 420 k-points, bands at 351 k-points): 10 s on 16 vCPUs (AMD EPYC).", "Together these used 25 vCPU-minutes."]}}